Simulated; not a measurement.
{"formula": "AgAlTe2", "space_group": "Pmn2_1", "property": "lattice thermal conductivity", "of": {"temperature_K": 600}, "method": {"name": "the phonons' Boltzmann equation with three-phonon, four-phonon and isotope scattering, and wave-like tunnelling between branches, on forces from r²SCAN+rVV10", "program": "The DFT code, phono3py 4.13 and FourPhonon 1.3, with our own scripts for the force constants", "known_error": "In our tests near 300 K, some in PBEsol, crystals that were too anharmonic for this method or had imaginary modes came out at 0.3 to 4 times the measured value."}, "notes": ["The crystal is taken as perfectly ordered, and any mixing of its elements on one kind of site, as in a solid solution, would usually lower the conductivity, and greatly if their masses differ widely.", "An element's sites are numbered in the order in which the structure lists them.", "Wavevectors q are in the reciprocal axes of the conventional cell.", "The values leave out spin–orbit coupling.", "The remaining notes are on the crystal's structure and ground state.", "r²SCAN+rVV10 puts Cu's and Ag's filled d levels too high, so such a compound's gap is typically 0.6 to 1.1 eV too narrow, and can close."], "caution": "Some of these results are doubtful; see the notes after them.", "structure": {"cell": {"a": 4.399, "b": 8.867, "c": 6.255}, "sites": [["Ag", "2a", 0, 0.1382, 0], ["Al", "2a", 0, 0.6304, 0.0398], ["Te", "2a", 0, 0.3835, 0.2838], ["Te", "2a", 0, 0.8753, 0.2414]], "relaxed_in": "r²SCAN+rVV10", "starting_structure": "a calculated one from the Alexandria database"}, "values": {"conductivity_W_per_m_K": null}, "ground_state": {"method": "r²SCAN+rVV10", "program": "dft", "energy_above_hull_meV_per_atom": 82, "magnetic_order": "none"}, "notes_on_the_results": {"notes": ["The conductivity isn't settled, since in displacements as large as thermal motion's at 600 K the cubic forces are 31.8% of the harmonic ones, and we trust force constants of the lattice at rest only up to 30%. The fitted force constants give no imaginary phonon.", "Its phonons' widths are on average 13.1% of their frequencies, where we trust this perturbation theory only up to 8%. Without four-phonon scattering, whose calculated rates are unsure once they are so high, the mean width would be 6.4%. The solution itself came to 0.53 W/(m K), as a mean over directions. That and the figures below may be far off, and count as no values. In our tests, crystals that were too anharmonic mostly came out at 0.4 to 0.9 times their measured conductivities, but CuI at 4 times. The force constants were fitted to the forces in 178 randomly displaced supercells, with Born charges found by perturbation theory with r²SCAN.", "By direction, the solution came to 0.68 W/(m K) along a, 0.43 along b and 0.48 along c.", "The heat capacity is 1.34 MJ/(m³ K). In displacements as large as classical thermal motion's, the cubic forces are 32% of the harmonic ones. The strongest bonds set that figure, which says little of a loosely held atom. Over all the modes, most of which carry little heat, the phonons' widths are on average 13.1% of their frequencies, and would be 6.4% without four-phonon scattering. Four-phonon collisions make 46% of the scattering of those that carry the heat.", "Half of the heat is carried by phonons below 26 cm⁻¹, and nine tenths below 96, in a spectrum that reaches 372 and whose widest gap runs from 154 to 219. Half is carried by free paths of over 4.7 nm, in modes that hold 1.1% of the heat capacity. Half is carried by phonons that are faster than 1.5 km/s, and half by those that live longer than 3.4 ps. These medians follow whichever modes still carry the heat, so more scattering can raise them.", "By frequency, in steps of 25 cm⁻¹ from zero, the shares of the heat are 48, 13, 20, 9, 1, 1, 0, 0, 0 and 3%, with 4% above 250. By branch, counted from the lowest at each wavevector, the first 6 carry 20, 22, 6, 6, 4 and 3%, and the other 18 together 37%.", "These are the 8 modes with the largest shares of the heat on this mesh of 1,155 wavevectors, each with its number of equivalent wavevectors, its frequency, speed and lifetime, and their joint share: branch 2 at q = (1/15, 0, 0), ×2, 10 cm⁻¹, 1.9 km/s, 73 ps, 3.6%; branch 1 at q = (1/15, 1/7, 1/11), ×8, 12 cm⁻¹, 1.4 km/s, 40 ps, 3.5%; branch 2 at q = (0, 1/7, 0), ×2, 11 cm⁻¹, 2.0 km/s, 60 ps, 3.5%; branch 2 at q = (1/15, 1/7, 0), ×4, 14 cm⁻¹, 1.7 km/s, 46 ps, 3.1%; branch 1 at q = (0, 0, 1/11), ×2, 9 cm⁻¹, 1.7 km/s, 77 ps, 2.9%; branch 4 at q = (0, 1/7, 0), ×2, 19 cm⁻¹, 3.5 km/s, 15 ps, 2.6%; branch 2 at q = (1/15, 0, 1/11), ×4, 11 cm⁻¹, 1.6 km/s, 40 ps, 2.3%; branch 1 at q = (0, 1/7, 1/11), ×4, 11 cm⁻¹, 1.4 km/s, 48 ps, 2.2%. The modes nearest Γ also stand for the longer waves that the mesh misses, so their shares, and those of the lowest frequencies, depend on the mesh. The four-phonon rates are sampled at random, so the lifetime and share of a mode that is scattered mostly that way can be far off.", "It would be 88% higher without four-phonon scattering, the same with one isotope of each element, and 1% lower by relaxation times, which treat every collision as resisting the flow. Tunnelling between modes gives 24% of it, or 0.13 W/(m K), which is left out of the shares of the heat above. Our own correction for the longest sound waves, which phono3py's mesh samples poorly, gives 11% of the conductivity. In grains of 100 nm, whose walls scatter every phonon, it is 0.44 W/(m K), or 83% as much. That includes 0.13 W/(m K) of tunnelling, which was calculated again with the walls' scattering added to the modes' widths. Of the heat in those grains, tunnelling aside, half is carried below 47 cm⁻¹ and nine tenths below 124, and the lowest three branches carry 38%. With tunnelling, the conductivity within such a grain is 0.59 W/(m K) along a, 0.33 along b and 0.40 along c. Tunnelling isn't calculated again for the mean values without four-phonon scattering and with one isotope of each element, but is held at 0.13 W/(m K).", "By the fitted force constants, the lowest optical mode at Γ is 18 cm⁻¹, moving the atoms mostly along a, with 54% of its kinetic energy on Ag and 46% on Te (46% on Te2); and the lowest mode of the waves that double the cell, at q = (0, 1/2, 0), is 15 cm⁻¹, moving the atoms mostly along a, with 51% of its kinetic energy on Te (42% on Te2) and 47% on Ag. Under 40 cm⁻¹ the fit can be off by tens of cm⁻¹, and can hide a weak instability. A mode can be low because its atoms are heavy, so these shares needn't show which atom is held most loosely.", "At 600 K its phonons are strongly damped. Heat then also shifts their frequencies, which is left out, and can change the value by a third or more.", "A separate calculation of its harmonic spectrum, by frozen waves, found no imaginary mode at its own wavevectors.", "The remaining notes are on the crystal's structure and ground state.", "The crystal lies 82 meV per atom above another structure of this formula, a measured one (COD 1509169) in space group I-42d."]}, "run_times": {"this_property": ["Drawing of randomly displaced supercells: 1 s on 4 vCPUs (Intel Xeon).", "r²SCAN+rVV10 single point, 182 runs: from 9 s (32 atoms, 18 k-points) to 97 s (40 atoms, 48 k-points) on 16 vCPUs, summing to 74 min.", "r²SCAN DFPT permittivity and Born charges with their ground state (8 atoms, 144 k-points, further k-points of its own for the field's response): 51 s on 16 vCPUs (AMD EPYC).", "phono3py and FourPhonon, phonon Boltzmann transport with three-phonon scattering and randomly sampled four-phonon processes, after a fit of force constants to given forces (8 atoms, 1,155 three-phonon q-points): 2.4 min on 16 vCPUs (Intel Xeon).", "Together these used 21 vCPU-hours."]}}